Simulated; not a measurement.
{"material": "amorphous SiO₂/largely crystalline HfO₂ with an oxide layer of 50% Ag and 50% Sn", "family": "dipole layers between amorphous silica and largely crystalline hafnia", "design": {"dopant": "Ag", "codopant": "Sn", "share": 50}, "added_cations_1e14_per_cm2": {"Ag": 3.63, "Sn": 3.63}, "method": "Learned potentials made this structure. NEP89 quenched the two films, and PET-MAD relaxed them, and then, with every mass set to 25 u, melted the middle of the stack at 5000 K, held it at 3200 K for 4.5 ps, cooled it to 1400 K in 9 ps and then to 100 K, and relaxed it. r²SCAN at 500 eV (PAW, Γ point, dipole correction) then relaxed it for up to 12 steps, towards 0.12 eV/Å. Atoms tagged 0 stayed where the potentials put them, and those tagged 2 moved as one body. The undoped stacks' and crystalline oxides' values were calculated beforehand in the DFT code, with the same PAW files. A threshold shift is the vacuum step of a blank, which is the same stack with a layer of HfO₂, less this stack's.", "check_against_measurements": "This method missed its check: for six elements, differences between mean shifts were 0.32 V off, where 0.25 was allowed and predicting no change gives 0.44. That supports a large change's direction, and not its size. The other quantities are unchecked. No measured shift was compared for Ag. No measured shift was compared for Sn.", "limits": "There is no silicon channel, gate metal or fixed charge, and the layer was put at the interface by hand. The potentials have no explicit long-range electrostatics. PET-MAD's energies favour large dipoles more than r²SCAN's do, so it probably exaggerates differences between layers. The slab's free faces can set its gap. The melt's height is fixed by an assumed volume for each oxide, which the added thickness mostly repeats.", "note": "This is one small glass. Its step scatters from glass to glass by 0.6 to 1.2 V, depending on the layer, so only the mean of many is a prediction. A state's shares are as the DFT code divides it among the atoms, and another division would give other shares.", "zero_of_the_shifts": "The blank only adds HfO₂ to HfO₂, which should shift nothing, yet its vacuum step lies 0.26 ± 0.05 V from that of the stack with no layer, for an unknown cause. So the zero of these shifts is unsure by about that much, and those from the blank were mostly more negative than the measured ones.", "threshold_shift_of_all_cells_V": {"mean": -0.548, "standard_error": 0.089, "cells": 108, "mean_from_the_stack_with_no_layer": -0.274}, "r2SCAN": {"vacuum_step_hafnia_less_silica_eV": 0.196, "slab_gap_eV": 2.314, "highest_filled_state_shares": {"O": 0.39, "Si": 0.0, "Hf": 0.04, "Ag": 0.57, "Sn": 0.0}, "lowest_empty_state_shares": {"O": 0.47, "Si": 0.13, "Hf": 0.04, "Ag": 0.32, "Sn": 0.04}, "threshold_shift_V": -1.112, "largest_force_left_eV_per_angstrom": 0.052, "dopants": {"Ag": {"effective_coordination_number": 3.03, "oxygen_bond_angstrom": 2.293, "share_of_its_oxygens_on_Si": 0.45, "share_of_its_oxygens_on_Hf": 0.64}, "Sn": {"effective_coordination_number": 5.4, "oxygen_bond_angstrom": 2.045, "share_of_its_oxygens_on_Si": 0.11, "share_of_its_oxygens_on_Hf": 0.89}}, "Si_O_Si_bridges": 43, "oxygens_on_one_Si": 9, "O_O_bonds": 0}, "structure_from_the_learned_potentials": {"cell_angstrom": [10.5, 10.5, 30.0], "elements": "O O O O O O O O O O Si O O Si O Si O Si Si Si O O Si O Si Si O O O O O O O O O Si Si Si Si O O O O Si Si Si Si O O O O O O Si O Si Si Si O Si Si O O O Si O O O O O O O O O Hf O O Hf O O O O Hf Hf O Hf Hf O O O O O O O Hf Hf Hf O O O Hf O O O O Hf O O O O O Hf Hf O O O O Hf O O O Hf Hf O O Hf Hf O O O Hf O Hf O O Hf Hf O Hf O Hf O O O O Ag Sn O O O Sn O Ag O O Ag Ag O O Sn O Sn", "tags": "111111010110011001101100110001111110100000001100101011010100010101000000212212122222111121121111122112211112221212222211212122112222211111212211111111111111111111", "positions_angstrom": [[5.731, 1.902, 17.402], [7.725, 6.482, 12.557], [10.49, 10.496, 11.443], [2.983, 1.509, 11.35], [9.558, 4.918, 11.504], [7.492, 3.937, 12.971], [4.453, 9.65, 7.23], [2.958, 9.254, 11.737], [8.537, 1.467, 6.781], [2.456, 5.662, 13.194], [2.616, 5.551, 11.567], [7.376, 3.233, 5.468], [0.946, 4.693, 7.47], [2.192, 1.62, 14.742], [5.734, 0.054, 11.021], [6.876, 3.673, 9.392], [5.668, 2.308, 6.993], [6.147, 9.226, 11.896], [1.974, 2.746, 10.914], [7.638, 4.477, 6.509], [7.197, 4.743, 10.528], [6.976, 2.11, 9.877], [7.037, 1.801, 6.254], [3.736, 7.984, 9.289], [2.752, 0.01, 10.887], [0.176, 10.35, 9.836], [4.227, 7.091, 6.882], [0.634, 2.072, 7.062], [2.06, 8.692, 7.364], [9.722, 8.029, 13.595], [1.29, 6.053, 10.725], [3.99, 6.19, 11.048], [5.358, 9.266, 13.277], [0.615, 2.514, 11.746], [4.014, 4.682, 15.255], [10.15, 5.696, 7.494], [2.616, 4.603, 14.469], [1.544, 3.213, 7.8], [5.978, 0.838, 9.641], [6.539, 0.26, 5.877], [0.088, 8.867, 9.196], [5.784, 6.479, 8.859], [7.687, 3.846, 8.007], [4.573, 2.698, 8.119], [8.69, 7.778, 12.365], [4.857, 7.101, 10.051], [0.469, 8.68, 7.614], [9.09, 5.178, 6.369], [5.838, 7.967, 10.955], [5.279, 3.87, 9.034], [7.762, 9.109, 12.169], [10.352, 9.984, 6.838], [2.856, 3.994, 11.3], [0.065, 1.236, 12.562], [9.738, 0.863, 8.968], [7.975, 5.004, 11.92], [5.798, 6.813, 7.252], [10.16, 6.045, 10.498], [4.536, 1.378, 9.075], [9.944, 0.983, 7.368], [3.575, 8.362, 7.7], [9.57, 7.463, 11.031], [6.461, 5.6, 6.423], [2.452, 3.046, 13.972], [6.073, 9.755, 7.093], [3.47, 0.68, 14.997], [9.519, 5.755, 8.987], [6.605, 8.215, 6.941], [3.15, 3.108, 7.459], [6.627, 10.364, 8.509], [1.504, 2.949, 9.387], [10.481, 7.232, 7.097], [4.604, 1.322, 22.714], [1.35, 7.368, 19.327], [1.101, 8.043, 24.104], [1.099, 9.297, 22.521], [7.24, 8.355, 18.558], [6.35, 5.459, 23.003], [5.671, 5.146, 18.144], [1.104, 6.572, 22.716], [6.35, 4.084, 24.474], [8.097, 9.299, 22.521], [9.851, 5.46, 23.004], [4.603, 2.792, 24.105], [8.326, 0.186, 18.669], [10.294, 1.271, 19.423], [7.876, 2.605, 14.296], [9.926, 5.375, 20.824], [8.1, 6.574, 22.714], [3.535, 3.794, 18.14], [2.854, 9.741, 20.851], [1.104, 4.046, 22.524], [7.364, 2.682, 19.252], [6.373, 5.106, 20.762], [10.085, 6.683, 18.755], [1.012, 4.065, 20.335], [5.34, 10.418, 14.852], [2.853, 1.644, 24.531], [2.85, 4.085, 24.482], [6.338, 1.369, 14.146], [8.018, 9.315, 20.372], [9.846, 1.645, 24.531], [2.853, 6.895, 24.532], [8.247, 5.606, 18.899], [0.894, 10.222, 18.814], [4.654, 8.907, 20.398], [1.509, 2.302, 19.634], [6.35, 9.335, 24.479], [8.101, 1.327, 22.705], [4.601, 6.574, 22.712], [2.718, 5.067, 20.819], [9.848, 0.209, 23.004], [1.021, 9.003, 20.344], [6.35, 6.893, 24.531], [9.851, 6.895, 24.53], [4.607, 9.298, 22.519], [4.598, 4.047, 22.523], [2.85, 0.209, 23.004], [6.359, 0.1, 20.84], [8.33, 0.749, 16.061], [1.1, 1.322, 22.721], [4.367, 4.52, 19.841], [4.602, 8.043, 24.103], [9.764, 2.854, 20.653], [2.851, 9.336, 24.473], [8.101, 2.793, 24.1], [8.111, 9.363, 17.084], [4.662, 2.662, 20.285], [8.101, 4.051, 22.518], [6.356, 1.642, 24.528], [8.1, 8.044, 24.105], [9.849, 4.087, 24.475], [6.353, 0.207, 23.003], [4.716, 10.188, 18.856], [6.879, 3.498, 15.935], [4.997, 3.878, 16.806], [7.89, 2.297, 17.23], [6.459, 9.291, 16.018], [1.101, 2.795, 24.108], [6.553, 7.982, 20.888], [2.852, 5.457, 23.008], [9.846, 9.336, 24.476], [9.817, 10.456, 20.929], [4.532, 7.058, 19.602], [1.59, 2.012, 16.209], [9.159, 9.931, 14.492], [5.715, 1.352, 19.361], [1.796, 0.133, 9.602], [9.781, 2.479, 17.916], [9.125, 1.47, 13.159], [0.457, 3.594, 16.698], [9.542, 8.04, 20.146], [0.064, 6.815, 15.463], [0.531, 4.816, 18.334], [1.346, 4.96, 15.455], [1.297, 8.401, 12.874], [2.872, 0.998, 18.195], [9.334, 3.303, 15.579], [9.528, 7.854, 17.14], [6.511, 6.631, 19.301], [1.12, 0.816, 13.747], [8.223, 4.133, 20.4]]}, "structure_after_r2SCAN": {"cell_angstrom": [10.5, 10.5, 30.0], "elements": "O O O O O O O O O O Si O O Si O Si O Si Si Si O O Si O Si Si O O O O O O O O O Si Si Si Si O O O O Si Si Si Si O O O O O O Si O Si Si Si O Si Si O O O Si O O O O O O O O O Hf O O Hf O O O O Hf Hf O Hf Hf O O O O O O O Hf Hf Hf O O O Hf O O O O Hf O O O O O Hf Hf O O O O Hf O O O Hf Hf O O Hf Hf O O O Hf O Hf O O Hf Hf O Hf O Hf O O O O Ag Sn O O O Sn O Ag O O Ag Ag O O Sn O Sn", "tags": "111111010110011001101100110001111110100000001100101011010100010101000000212212122222111121121111122112211112221212222211212122112222211111212211111111111111111111", "positions_angstrom": [[5.4, 1.768, 17.353], [7.701, 6.489, 12.566], [10.338, 10.456, 11.441], [2.939, 1.519, 11.394], [9.537, 4.938, 11.523], [7.436, 3.948, 12.968], [4.453, 9.65, 7.23], [2.882, 9.244, 11.794], [8.537, 1.467, 6.781], [2.288, 5.667, 13.2], [2.542, 5.555, 11.583], [7.376, 3.233, 5.468], [0.946, 4.693, 7.47], [1.969, 1.61, 14.72], [5.716, 0.039, 11.005], [6.876, 3.673, 9.392], [5.668, 2.308, 6.993], [6.088, 9.216, 11.906], [1.903, 2.73, 10.934], [7.638, 4.477, 6.509], [7.202, 4.747, 10.519], [6.979, 2.108, 9.868], [7.037, 1.801, 6.254], [3.736, 7.984, 9.289], [2.695, 0.014, 10.964], [0.132, 10.337, 9.858], [4.227, 7.091, 6.882], [0.634, 2.072, 7.062], [2.06, 8.692, 7.364], [9.645, 8.081, 13.627], [1.254, 6.079, 10.694], [3.932, 6.164, 11.043], [5.258, 9.251, 13.26], [0.507, 2.448, 11.684], [3.718, 4.657, 15.287], [10.15, 5.696, 7.494], [2.339, 4.586, 14.478], [1.544, 3.213, 7.8], [5.978, 0.838, 9.641], [6.539, 0.26, 5.877], [0.088, 8.867, 9.196], [5.784, 6.479, 8.859], [7.687, 3.846, 8.007], [4.573, 2.698, 8.119], [8.647, 7.801, 12.38], [4.829, 7.076, 10.06], [0.469, 8.68, 7.614], [9.09, 5.178, 6.369], [5.795, 7.943, 10.973], [5.279, 3.87, 9.034], [7.7, 9.114, 12.175], [10.352, 9.984, 6.838], [2.751, 3.993, 11.343], [-0.098, 1.213, 12.538], [9.738, 0.863, 8.968], [7.95, 5.012, 11.935], [5.798, 6.813, 7.252], [10.126, 6.064, 10.51], [4.536, 1.378, 9.075], [9.944, 0.983, 7.368], [3.575, 8.362, 7.7], [9.53, 7.478, 11.044], [6.461, 5.6, 6.423], [2.196, 3.039, 13.946], [6.073, 9.755, 7.093], [3.274, 0.709, 14.954], [9.519, 5.755, 8.987], [6.605, 8.215, 6.941], [3.15, 3.108, 7.459], [6.627, 10.364, 8.509], [1.504, 2.949, 9.387], [10.481, 7.232, 7.097], [4.12, 1.191, 22.74], [0.895, 7.241, 19.376], [0.618, 7.912, 24.13], [0.616, 9.166, 22.547], [6.801, 8.272, 18.558], [5.867, 5.328, 23.03], [5.272, 5.052, 18.143], [0.62, 6.441, 22.742], [5.866, 3.953, 24.5], [7.614, 9.168, 22.547], [9.368, 5.329, 23.03], [4.12, 2.66, 24.132], [7.879, 0.117, 18.675], [9.863, 1.167, 19.465], [7.66, 2.576, 14.292], [9.458, 5.264, 20.842], [7.617, 6.444, 22.74], [3.155, 3.648, 18.093], [2.384, 9.617, 20.852], [0.621, 3.915, 22.55], [6.974, 2.612, 19.216], [5.909, 5.002, 20.771], [9.643, 6.57, 18.77], [0.548, 3.951, 20.399], [5.133, 10.437, 14.816], [2.37, 1.513, 24.558], [2.367, 3.954, 24.508], [6.143, 1.336, 14.028], [7.562, 9.214, 20.404], [9.363, 1.514, 24.557], [2.37, 6.764, 24.558], [7.8, 5.521, 18.927], [0.418, 10.094, 18.836], [4.189, 8.812, 20.413], [1.075, 2.189, 19.724], [5.867, 9.204, 24.505], [7.618, 1.196, 22.732], [4.118, 6.443, 22.738], [2.272, 4.914, 20.821], [9.365, 0.078, 23.031], [0.546, 8.88, 20.374], [5.866, 6.762, 24.557], [9.368, 6.764, 24.556], [4.124, 9.167, 22.545], [4.115, 3.916, 22.549], [2.367, 0.078, 23.03], [5.899, -0.01, 20.843], [8.001, 0.68, 16.039], [0.617, 1.191, 22.747], [3.924, 4.406, 19.824], [4.119, 7.912, 24.13], [9.281, 2.75, 20.662], [2.368, 9.205, 24.499], [7.618, 2.662, 24.126], [7.724, 9.274, 17.113], [4.322, 2.569, 20.259], [7.618, 3.92, 22.544], [5.872, 1.511, 24.555], [7.617, 7.913, 24.131], [9.366, 3.956, 24.501], [5.87, 0.076, 23.029], [4.275, 10.094, 18.869], [6.549, 3.396, 15.903], [4.666, 3.774, 16.808], [7.564, 2.221, 17.232], [6.108, 9.243, 16.022], [0.618, 2.664, 24.134], [6.1, 7.874, 20.897], [2.369, 5.326, 23.035], [9.363, 9.205, 24.502], [9.344, 10.339, 20.952], [4.078, 6.958, 19.605], [1.306, 1.958, 16.165], [8.986, 9.926, 14.583], [5.336, 1.236, 19.32], [1.751, 0.139, 9.672], [9.481, 2.314, 17.875], [8.984, 1.486, 13.166], [0.174, 3.51, 16.728], [9.071, 7.928, 20.146], [-0.291, 6.696, 15.543], [0.119, 4.707, 18.354], [1.033, 4.889, 15.431], [1.252, 8.424, 13.002], [2.443, 0.904, 18.26], [9.026, 3.301, 15.634], [9.114, 7.745, 17.143], [6.059, 6.547, 19.316], [0.96, 0.764, 13.704], [7.754, 4.046, 20.428]]}, "run_times": ["melt and quench of 2 cells with the learned potential PET-MAD, 64 runs (162 atoms): 2,588 to 4,811 s each on 4 vCPUs (AMD EPYC, Intel Xeon).", "r²SCAN relaxation, 127 runs (162 atoms): 123 to 1,212 s each on 16 vCPUs (AMD EPYC, Intel Xeon).", "HSE06 single point, 3 runs (162 atoms): 427 to 565 s each on 16 vCPUs (AMD EPYC)."]}